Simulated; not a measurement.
{"formula": "PdRhTe", "space_group": "Pnma", "property": "plasma frequency and Fermi velocity", "method": {"name": "r²SCAN", "program": "The DFT code and BoltzTraP2 26.3.1", "known_error": "In our tests on 28 metals, its plasma frequencies missed the measured ones by 13% in the median and were mostly too high, most of all in the magnets Fe and FeSn, at 1.7 and 2.6 times the measured."}, "notes": ["BoltzTraP2 interpolated the bands from 1104 irreducible k-points. The sums over the Fermi surface are at 300 K, without spin–orbit coupling. The plasma frequency is Drude's, unscreened. All electrons are taken to have one mean free path λ, which isn't calculated. Correlations that make electrons heavier are left out."], "values": {"plasma_frequency_eV": 3.88, "rms_fermi_velocity_1e5_m_per_s": 4.48, "resistivity_times_mean_free_path_1e-16_ohm_m2": 15.6, "lowest_plasma_frequency_eV": 3.32, "highest_plasma_frequency_eV": 4.2, "resistivity_times_mean_free_path_along_best_axis_1e-16_ohm_m2": 13.8, "resistivity_times_mean_free_path_along_worst_axis_1e-16_ohm_m2": 19.9}, "structure": {"cell": {"a": 8.92, "b": 3.934, "c": 6.236}, "sites": [["Pd", "4c", 0.0717, 0.25, 0.153], ["Rh", "4c", 0.3796, 0.25, 0.9831], ["Te", "4c", 0.1443, 0.25, 0.743]], "relaxed_in": "r²SCAN", "starting_structure": "a calculated one from the Alexandria database"}, "ground_state": {"method": "r²SCAN", "program": "dft", "energy_above_hull_meV_per_atom": 20, "magnetic_order": "none"}, "notes_on_the_results": {"notes": ["The plasma frequency is 4.20 eV along b, 4.07 along c and 3.32 along a, with a root mean square of 3.88. On their own k-mesh, these sums have 0.52 states per eV and atom at the Fermi level.", "The resistivity times λ is 13.8 × 10⁻¹⁶ Ω m² along b, 14.4 along c and 19.9 along a, with a harmonic mean of 15.6."]}, "run_times": {"this_property": ["r²SCAN single point with band energies, 8 runs (12 atoms, 210 k-points): from 12 s (bands at 72 k-points) to 28 s (bands at 552 k-points) on 16 vCPUs (AMD EPYC), summing to 3.0 min.", "BoltzTraP2, band interpolation and Boltzmann transport, 4 runs (12 atoms, 7 bands): from 3 s (72 irreducible k-points) to 10 s (1,104 irreducible k-points) on 4 vCPUs, summing to 21 s.", "Together these used 49 vCPU-minutes."]}}